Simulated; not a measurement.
{"formula": "Rb4Ce3DyS8", "space_group": "R-3m", "property": "effective masses", "method": {"name": "r²SCAN+rVV10 without spin–orbit coupling or phonons, as the bare bands' conductivity masses, averaged over each edge's carriers at 300 K", "program": "Our DFT code and BoltzTraP2 26.3.1", "known_error": "We have no test on magnets or on bands as narrow as its holes', whose masses depend strongly on the functional, and whose real carriers often hop as small polarons."}, "notes": ["A carrier's mass is the harmonic mean over directions.", "The distance to the next band is the least at one k-point, among the states within 0.1 eV of the edge.", "The masses are averaged over magnetic domains.", "A density-of-states mass is that of one band with both spins which would hold as many carriers.", "Real 4f levels, which are left out, can lie within the gap, and then take the place of a band edge.", "The moments are held in their order, which a real crystal may have lost at 300 K. Another order, even of nearly the same energy, can halve or double a heavy mass.", "Values are capped at 50 mₑ. A heavier mass is only rough, and the interpolation's noise can make it far too light.", "The calculated cell is nearly 4 copies of a smaller one. That folds the bands, so the next band can be the same one, brought from another wavevector.", "The remaining notes are on the crystal's structure and ground state.", "Dy is calculated as trivalent, with its 4f electrons held in the core, so their moment and levels are left out. Its PAW file is pslibrary's, regenerated with an added f projector that was set by agreement with VASP.", "r²SCAN leaves the 4f electron of trivalent Ce at the Fermi level, which can make an insulator a metal. A partly filled 4f shell has several states in r²SCAN, and a calculation can end in one that is up to 0.1 eV per atom above the lowest.", "Beside the open 4f shell of trivalent Ce, Eu or Yb, the gap in r²SCAN+rVV10 usually opens at the 4f levels, and was 4 to 8 times too narrow in our tests on five oxides.", "r²SCAN+rVV10 can choose the wrong magnetic order, or give one to a crystal that really has none."], "caution": "Some of these results are doubtful; see the notes after them.", "structure": {"cell": {"a": 8.382, "c": 22.824}, "sites": [["Rb", "3a", 0, 0, 0], ["Rb", "9e", 0.5, 0, 0], ["Ce", "9d", 0.5, 0, 0.5], ["Dy", "3b", 0, 0, 0.5], ["S", "6c", 0, 0, 0.2334], ["S", "18h", 0.1618, 0.8382, 0.5657]], "relaxed_in": "r²SCAN+rVV10", "starting_structure": "a calculated one from the Alexandria database"}, "values": {"electron_mass_mₑ": 1.0, "electron_masses_by_direction_mₑ": {"in the ab plane": 1.0, "along c": 1.0}, "electron_density_of_states_mass_mₑ": 0.74, "effective_density_of_conduction_states_at_300_K_per_cm3": 1.6e+19, "distance_to_the_next_conduction_band_of_its_spin_eV": 0.01, "distance_to_the_conduction_bottom_of_the_other_spin_eV": 0.04, "hole_mass_mₑ": "over 50", "hole_masses_by_direction_mₑ": {"in the ab plane": "over 50", "along c": "over 50"}, "hole_density_of_states_mass_mₑ": 18, "effective_density_of_valence_states_at_300_K_per_cm3": 1.9e+21, "distance_to_the_next_valence_band_of_its_spin_eV": 0.0, "distance_to_the_valence_top_of_the_other_spin_eV": 0.03}, "ground_state": {"method": "r²SCAN+rVV10", "program": "our DFT code", "energy_above_hull_meV_per_atom": 5, "magnetic_order_without_the_4f_moments_of_Dy": "ferrimagnetic", "kind_of_order_is_decided_in_this_method": false}, "notes_on_the_results": {"notes": ["Holes: 59 mₑ in the ab plane and 1400 along c, with a harmonic mean of 86. Their density-of-states mass, that of one band with both spins which would hold as many carriers as all their valleys do, is 18.0 mₑ. At the edge's own wavevector, the next band of its spin lies 0.06 eV lower. Among the states within 0.1 eV of the edge, that vertical distance falls to zero. The other spin's edge lies about 0.03 eV lower.", "The gap of these bands, 0.77 eV, is well under HSE06's, 2.93, so their edges may be other states than the real ones, or have other shapes.", "The conduction band may be cerium's 4f, which r²SCAN misplaces.", "The remaining notes are on the crystal's structure and ground state.", "The magnetic order is undecided, since the states that were compared may fill their orbitals differently."]}, "run_times": {"this_property": ["Our DFT code, r²SCAN+rVV10 single point with band energies, 5 runs (16 atoms, 108 k-points, spin-polarised): from 3.5 min (bands at 146 k-points) to 10 min (bands at 104 k-points) on 16 vCPUs (Intel Xeon), summing to 28 min.", "BoltzTraP2, band interpolation and Boltzmann transport (16 atoms, 17 bands, 261 irreducible k-points): 8 s on 4 vCPUs (AMD EPYC).", "Together these used 7.6 vCPU-hours."]}}